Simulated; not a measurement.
{"formula": "Gd3YFe4O12", "space_group": "Pm", "property": "refractive index and optical absorption", "method": {"name": "r²SCAN+U by independent particles, moved to HSE06's gap, without excitons, local fields, phonons or spin–orbit coupling", "program": "dft", "known_error": "We have no test on magnets, and in our tests on 54 other crystals with direct gaps over 1.2 eV, it missed the refractive index measured below the gap by 3% on average."}, "notes": ["In a magnet one shift for all transitions is crude, and those within an ion's own shell, which colour many such crystals, are missing. Its magnetic order, with its orbitals, has less symmetry than the given structure, and so adds to any difference between polarisations. Domains, or warmth, would average that part out. r²SCAN+U misplaces the f levels of Gd, so the transitions from or to them are unreliable.", "The onsets share the error of HSE06's gap. In our tests on 44 magnetic insulators of 3d metals, HSE06 missed the measured gap, mostly an edge of absorption, by 0.7 eV on average, and was usually too wide.", "Coordinates of k are in the reciprocal axes of the conventional cell.", "The remaining notes are on the crystal's structure and ground state.", "In our tests on oxides, the gap in r²SCAN with a U missed measured ones by 0.5 eV on average, and was about as often too wide as too narrow.", "r²SCAN+U can choose the wrong magnetic order, or give one to a crystal that really has none."], "caution": "The crystal's structure or ground state is in some doubt; see the notes after the results.", "structure": {"cell": {"a": 5.332, "b": 7.671, "c": 5.615, "beta": 90.03}, "sites": [["Gd", "1a", 0, 0, 0], ["Gd", "1a", 0.4654, 0, 0.4983], ["Gd", "1b", 0.4998, 0.5, 0.6281], ["Y", "1b", 0.9647, 0.5, 0.1306], ["Fe", "2c", 0.4826, 0.2511, 0.0634], ["Fe", "2c", 0.9833, 0.2508, 0.5641], ["O", "1a", 0.5866, 0, 0.0972], ["O", "1a", 0.8786, 0, 0.599], ["O", "1b", 0.0876, 0.5, 0.5234], ["O", "1b", 0.3709, 0.5, 0.0278], ["O", "2c", 0.1794, 0.1962, 0.2621], ["O", "2c", 0.2883, 0.1965, 0.7608], ["O", "2c", 0.6809, 0.3057, 0.3633], ["O", "2c", 0.7891, 0.3072, 0.8676]], "relaxed_in": "r²SCAN+U (U = 2.5 eV on Fe)", "starting_structure": "a calculated one from the Materials Project"}, "values": {"refractive_index_at_long_wavelengths": 2.21, "electronic_permittivity": 4.89, "refractive_index_at_589_nm": 2.3, "refractive_index_at_589_nm_by_polarisation": {"along b": 2.27, "at 3° from a": 2.3, "nearly perpendicular to the ab plane": 2.32}, "birefringence_at_long_wavelengths": 0.041, "birefringence_at_589_nm": 0.048, "abbe_number": 19, "onset_of_direct_absorption_at_1_per_μm_eV": 3.72, "onset_above_band_gap_eV": 0.08, "onset_of_direct_absorption_at_10_per_μm_eV": 3.94, "direct_absorption_at_589_nm_per_μm": 0, "efficiency_of_an_ideal_solar_cell_0.5_μm_thick_by_direct_absorption_percent": 0.5}, "ground_state": {"method": "r²SCAN+U", "program": "dft", "energy_above_hull_meV_per_atom": 1, "magnetic_order": "ferrimagnetic", "kind_of_order_is_decided_in_this_method": false}, "notes_on_the_results": {"notes": ["Every transition is moved up by 0.96 eV, which makes the least direct gap 3.64 eV, as in HSE06. That is also its band gap.", "The transition across r²SCAN+U's least direct gap, at the zone-boundary point k = (0.5, 0.5, 0), is weak: its Kane energy 2|p|²/m is 0.31 eV, as a mean over polarisations. That is summed over the 2 transitions within about 0.03 eV of the lowest. The first transition at that point whose mean Kane energy is 1 eV or more lies 0.20 eV higher.", "Some polarisation reaches 1 per μm at 3.68 eV, and at 3.85 eV all of them do, a spread of 0.17 eV. The first polarisation lies along b and the last at 3° from a, 89° apart.", "Up to 11 eV, the mean ε₂, smoothed by 0.1 eV, has peaks of 3.3 at 4.1 eV and 8.1 at 5.1 eV.", "The remaining notes are on the crystal's structure and ground state.", "The magnetic order is undecided, since the lowest states are too close to rank with confidence."]}, "run_times": {"this_property": ["HSE06 single point (20 atoms, 32 k-points, spin-polarised): 52 s on 16 vCPUs (Intel Xeon).", "r²SCAN+U single point with independent-particle optics (20 atoms, 180 k-points, 90-point k-mesh for the optics, 219 bands, k·p interpolation between the k-points, spin-polarised): 4.6 min on 16 vCPUs (Intel Xeon).", "r²SCAN+U single point with independent-particle optics (20 atoms, 180 k-points, 1 k-point for the optics, 91 empty bands, spin-polarised): 3.2 min on 16 vCPUs (Intel Xeon).", "Together these used 2.3 vCPU-hours."]}}